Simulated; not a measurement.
{"formula": "Hf2TiRh9", "space_group": "P4/mmm", "property": "optical response and colour of a metal", "method": {"name": "r²SCAN", "program": "dft", "known_error": "In our tests on 21 metals, its reflectance near 633 nm missed the measured one by 4 percentage points in the median, but by 19 to 28 in copper, TiN and AuAl₂, and in an earlier test by 38 in VN."}, "notes": ["The spectrum is that of independent particles, without local fields or spin–orbit coupling. The free electrons' damping isn't calculated, but taken as 0.1 eV. The transitions between bands are smeared by 0.1 eV, and their lifetimes, which would smooth peaks and dips, are left out.", "A reflectance is a flat surface's at normal incidence, and the colour is that of its mirror reflection in daylight. They and ε are means over polarisations. The film is free-standing and has that mean ε, and the sunlight is AM1.5G. The sphere is far smaller than the wavelength, and a value for a range is a mean over photon energy. The dip is the lowest clear local minimum from 390 to 750 nm, and its place is only rough.", "The lowest plasmon is taken as the first energy at which ε₁ rises through zero with an ε₂ under 2, or under 5 if that zero is sharp. The strongest peak of energy loss can lie far higher. Over 8 eV ε₁ often grazes zero, so the plasmon can be many eV wide, and another zero could have counted. Its energy hasn't been tested against measurement."], "values": {"unscreened_plasma_energy_of_free_electrons_eV": 5.62, "least_unscreened_plasma_energy_over_polarisations_eV": 5.26, "polarisation_of_plasmon_and_onset": "none, as they are those of the mean ε", "lowest_plasmon_eV": 10.07, "interband_onset_eV": null, "reflectance_percent": {"450 nm": 52, "550 nm": 60, "633 nm": 61, "650 nm": 62}, "permittivity_at_633_nm": {"ε1": -3.8, "ε2": 27}, "dip_in_reflectance": {"wavelength_nm": 460, "reflectance_percent": 51}, "interband_ε2": {"0.5 eV": 40, "0.75 eV": 34, "1 eV": 55, "1.25 eV": 47, "1.5 eV": 37, "2 eV": 26, "3 eV": 27, "5 eV": 11}, "plasmonic_quality_−ε1/ε2_at_633_nm": 0.14, "colour_CIELAB": {"L*": 82, "a*": -2, "b*": 6, "C*": 6}, "sunlight_absorbed_by_an_opaque_piece_percent": 36, "daylight_through_a_10_nm_film_percent": 16, "width_of_hyperbolic_range_eV": 0.0, "absorption_of_a_small_sphere_in_water_um2_per_um3": {"400 to 700 nm": 10, "700 to 1350 nm": 3.4}, "mean_interband_ε2_from_800_to_2500_nm": 43}, "structure": {"cell": {"a": 3.886, "c": 11.646}, "sites": [["Hf", "2g", 0, 0, 0.3315], ["Ti", "1a", 0, 0, 0], ["Rh", "1c", 0.5, 0.5, 0], ["Rh", "2e", 0, 0.5, 0.5], ["Rh", "2h", 0.5, 0.5, 0.3305], ["Rh", "4i", 0, 0.5, 0.1597]], "relaxed_in": "r²SCAN", "starting_structure": "a guess, made by putting other elements into another crystal's structure, and relaxing or resizing it with learned potentials"}, "ground_state": {"method": "r²SCAN", "program": "dft", "energy_above_hull_meV_per_atom": 2, "magnetic_order": "none"}, "notes_on_the_results": {"notes": ["The free electrons' plasma energy is 5.62 eV (5.8 across c and 5.3 along c). The mean ε₁ first rises through zero at 0.80 eV, but with an ε₂ of 47 that is too damped to count as a plasmon. The lowest zero that is sharp, or has little loss, is the plasmon at 10.07 eV.", "Up to 8 eV, the mean ε₂ of the transitions between bands has local peaks of 55 at 1.0 eV and 27 at 3.0 eV. It is already over 1 at 0.3 eV, the lowest energy that is looked at, so no onset is given. A clear window, in which it stays under 1 just above the plasmon, is looked for only where the plasmon lies under 5 eV.", "At 633 nm, depending on the polarisation, it reflects 62% across c and 58% along c, a contrast of 5 points by the unrounded values.", "Between 0.5 and 5 eV, a small sphere of it in water absorbs with its most prominent peak at 2.58 eV, where its cross-section for each volume is 15 μm² per μm³ and ε is −0.09 + 17i for the polarisation that absorbs most. By 5 eV that cross-section has risen further, to 44. The sphere's plasmon needs ε₁ near −3.5 and a small ε₂.", "From 2.02 eV to 2.34 eV, ε₁ is negative for one polarisation and positive for another, and that is the widest of several such stretches. But to count as hyperbolic it has to be larger in size than ε₂ in both, and no such range is 0.05 eV wide. Within that stretch it comes nearest at 2.23 eV, where ε is −4.1 + 27i across c and 4.3 + 28i along c."]}, "run_times": {"this_property": ["r²SCAN single point with independent-particle optics (12 atoms, 324 k-points, 162-point k-mesh for the optics, 227 bands, k·p interpolation between the k-points): 5.0 min on 4 vCPUs (Intel Xeon)."]}}